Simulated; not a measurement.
{"formula": "TbAg(C2O4)(SO4)·H2O", "space_group": "C2/m", "property": "infrared spectrum", "method": {"name": "r²SCAN+rVV10, from the harmonic vibrations at Γ and the Born charges, with the response to a field in r²SCAN", "program": "our DFT code", "known_error": "In our tests of r²SCAN on 200 measured infrared and Raman lines of 41 crystals, half of the frequencies were within 1.6% and nine in ten within 7%, soft ones worst, but no intensity was compared with a measurement; none of those tests used our PAW files with 4f in the core."}, "notes": ["By symmetry, the optical modes are 29Ag + 19Bg, seen in Raman spectra alone; and 17Au + 28Bu, seen in infrared spectra alone.", "Only a few kinds of bond are examined in naming a mode's motion, so it may also stretch others.", "The lines are at their harmonic, transverse frequencies, and a negative one is imaginary. Stability away from Γ wasn't calculated. Intensities are areas, averaged over directions and for a mole of the formula as it's written. A relative one has the largest as 100, and is null where symmetry forbids the line. Brackets give the direction of the field that is absorbed. Only the main shares of the kinetic energy are given.", "Harmonic stretches of bonds to H lie several per cent above the real ones.", "The remaining notes are on the crystal's structure and ground state.", "Tb is calculated as trivalent, with its 4f electrons held in the core, so their moment and levels are left out. Its PAW file is pslibrary's, regenerated with an added f projector that was set by agreement with VASP.", "Tb's filled 4f level can really lie above the anions' bands, and narrow the gap greatly.", "r²SCAN+rVV10 puts Cu's and Ag's filled d levels too high, so such a compound's gap is typically 0.8 to 1.5 eV too narrow, and can close."], "caution": "Some of these results are doubtful; see the notes after them.", "structure": {"cell": {"a": 13.526, "b": 6.876, "c": 9.011, "beta": 116.12}, "sites": [["Ag", "4i", 0.0818, 0, 0.1665], ["Tb", "4i", 0.2444, 0, 0.7623], ["H", "4i", 0.3053, 0, 0.4813], ["H", "4i", 0.4179, 0, 0.6416], ["C", "4g", 0, 0.39, 0], ["C", "4i", 0.0182, 0, 0.4305], ["S", "4i", 0.3283, 0, 0.2031], ["O", "4i", 0.0557, 0, 0.7154], ["O", "4i", 0.1198, 0, 0.4723], ["O", "4i", 0.2561, 0, 0.0229], ["O", "4i", 0.3378, 0, 0.6006], ["O", "4i", 0.4441, 0, 0.238], ["O", "8j", 0.0896, 0.3083, 0.0892], ["O", "8j", 0.1986, 0.3274, 0.7217]], "relaxed_in": "r²SCAN+rVV10", "starting_structure": "a calculated one from the Materials Project"}, "values": {"infrared_active_lines": 45, "strongest_line_cm-1": null, "as_calculated_for_the_unstable_structure": {"strongest_line_cm-1": 1640, "its_intensity_km_per_mol": 2146, "total_intensity_km_per_mol": 10995, "highest_polar_longitudinal_frequency_cm-1": 3749, "lines": [{"frequency_cm-1": -240, "symmetry": "Au (∥ b)", "relative_intensity": 7, "raman_active": false, "kinetic_energy": "H 76%, O 22%", "motion": "turns H₂O groups"}, {"frequency_cm-1": -197, "symmetry": "Bg", "relative_intensity": null, "raman_active": true, "kinetic_energy": "H 58%, O 41%"}, {"frequency_cm-1": 50, "symmetry": "Bg", "relative_intensity": null, "raman_active": true, "kinetic_energy": "O 89%"}, {"frequency_cm-1": 51, "symmetry": "Bu (⊥ b)", "relative_intensity": 0, "raman_active": false, "kinetic_energy": "Ag 76%"}, {"frequency_cm-1": 57, "symmetry": "Au (∥ b)", "relative_intensity": 0, "raman_active": false, "kinetic_energy": "O 57%, Ag 30%"}, {"frequency_cm-1": 65, "symmetry": "Bg", "relative_intensity": null, "raman_active": true, "kinetic_energy": "Tb 55%, O 32%"}, {"frequency_cm-1": 73, "symmetry": "Ag", "relative_intensity": null, "raman_active": true, "kinetic_energy": "Ag 88%"}, {"frequency_cm-1": 76, "symmetry": "Bu (⊥ b)", "relative_intensity": 0, "raman_active": false, "kinetic_energy": "Ag 68%"}, {"frequency_cm-1": 79, "symmetry": "Ag", "relative_intensity": null, "raman_active": true, "kinetic_energy": "Tb 61%, O 23%"}, {"frequency_cm-1": 87, "symmetry": "Au (∥ b)", "relative_intensity": 0, "raman_active": false, "kinetic_energy": "O 91%", "motion": "shifts H₂O groups"}, {"frequency_cm-1": 100, "symmetry": "Au (∥ b)", "relative_intensity": 0, "raman_active": false, "kinetic_energy": "O 60%, Ag 23%"}, {"frequency_cm-1": 106, "symmetry": "Bg", "relative_intensity": null, "raman_active": true, "kinetic_energy": "O 52%, Ag 43%"}, {"frequency_cm-1": 107, "symmetry": "Ag", "relative_intensity": null, "raman_active": true, "kinetic_energy": "Ag 94%"}, {"frequency_cm-1": 108, "symmetry": "Bg", "relative_intensity": null, "raman_active": true, "kinetic_energy": "O 77%, Ag 21%", "motion": "turns SO₄ groups"}, {"frequency_cm-1": 130, "symmetry": "Bg", "relative_intensity": null, "raman_active": true, "kinetic_energy": "O 70%, Ag 16%"}, {"frequency_cm-1": 131, "symmetry": "Ag", "relative_intensity": null, "raman_active": true, "kinetic_energy": "O 64%, S 24%", "motion": "shifts SO₄ groups"}, {"frequency_cm-1": 135, "symmetry": "Bu (⊥ b)", "relative_intensity": 2, "raman_active": false, "kinetic_energy": "O 58%, Tb 27%"}, {"frequency_cm-1": 138, "symmetry": "Au (∥ b)", "relative_intensity": 2, "raman_active": false, "kinetic_energy": "O 67%, C 17%, Tb 16%"}, {"frequency_cm-1": 138, "symmetry": "Ag", "relative_intensity": null, "raman_active": true, "kinetic_energy": "O 72%"}, {"frequency_cm-1": 148, "symmetry": "Au (∥ b)", "relative_intensity": 4, "raman_active": false, "kinetic_energy": "O 68%, Tb 21%"}, {"frequency_cm-1": 148, "symmetry": "Bu (⊥ b)", "relative_intensity": 4, "raman_active": false, "kinetic_energy": "O 55%, Tb 24%, S 18%"}, {"frequency_cm-1": 160, "symmetry": "Bg", "relative_intensity": null, "raman_active": true, "kinetic_energy": "O 60%, Tb 28%"}, {"frequency_cm-1": 167, "symmetry": "Bu (⊥ b)", "relative_intensity": 2, "raman_active": false, "kinetic_energy": "O 73%"}, {"frequency_cm-1": 169, "symmetry": "Ag", "relative_intensity": null, "raman_active": true, "kinetic_energy": "Tb 72%, O 18%"}, {"frequency_cm-1": 173, "symmetry": "Au (∥ b)", "relative_intensity": 0, "raman_active": false, "kinetic_energy": "O 93%", "motion": "bends C₂O₄ groups"}, {"frequency_cm-1": 180, "symmetry": "Bg", "relative_intensity": null, "raman_active": true, "kinetic_energy": "O 85%", "motion": "turns C₂O₄ groups"}, {"frequency_cm-1": 195, "symmetry": "Bu (⊥ b)", "relative_intensity": 2, "raman_active": false, "kinetic_energy": "O 66%, C 24%", "motion": "shifts C₂O₄ groups"}, {"frequency_cm-1": 199, "symmetry": "Ag", "relative_intensity": null, "raman_active": true, "kinetic_energy": "O 74%, Tb 19%"}, {"frequency_cm-1": 200, "symmetry": "Au (∥ b)", "relative_intensity": 3, "raman_active": false, "kinetic_energy": "O 84%", "motion": "bends C₂O₄ groups"}, {"frequency_cm-1": 208, "symmetry": "Bg", "relative_intensity": null, "raman_active": true, "kinetic_energy": "O 86%", "motion": "turns C₂O₄ groups"}, {"frequency_cm-1": 214, "symmetry": "Bu (⊥ b)", "relative_intensity": 7, "raman_active": false, "kinetic_energy": "O 65%, Tb 24%"}, {"frequency_cm-1": 221, "symmetry": "Ag", "relative_intensity": null, "raman_active": true, "kinetic_energy": "O 90%"}, {"frequency_cm-1": 234, "symmetry": "Bu (⊥ b)", "relative_intensity": 3, "raman_active": false, "kinetic_energy": "O 65%, C 25%", "motion": "shifts C₂O₄ groups"}, {"frequency_cm-1": 248, "symmetry": "Ag", "relative_intensity": null, "raman_active": true, "kinetic_energy": "O 89%", "motion": "turns C₂O₄ groups"}, {"frequency_cm-1": 249, "symmetry": "Bu (⊥ b)", "relative_intensity": 6, "raman_active": false, "kinetic_energy": "O 64%, C 19%", "motion": "shifts C₂O₄ groups"}, {"frequency_cm-1": 274, "symmetry": "Au (∥ b)", "relative_intensity": 0, "raman_active": false, "kinetic_energy": "O 69%, H 18%"}, {"frequency_cm-1": 279, "symmetry": "Ag", "relative_intensity": null, "raman_active": true, "kinetic_energy": "O 86%", "motion": "shifts H₂O groups"}, {"frequency_cm-1": 280, "symmetry": "Bu (⊥ b)", "relative_intensity": 5, "raman_active": false, "kinetic_energy": "O 83%", "motion": "shifts H₂O groups"}, {"frequency_cm-1": 283, "symmetry": "Bg", "relative_intensity": null, "raman_active": true, "kinetic_energy": "O 81%", "motion": "turns C₂O₄ groups"}, {"frequency_cm-1": 304, "symmetry": "Au (∥ b)", "relative_intensity": 3, "raman_active": false, "kinetic_energy": "O 64%, C 18%, Ag 17%", "motion": "shifts C₂O₄ groups"}, {"frequency_cm-1": 306, "symmetry": "Bg", "relative_intensity": null, "raman_active": true, "kinetic_energy": "O 61%, H 29%"}, {"frequency_cm-1": 383, "symmetry": "Bu (⊥ b)", "relative_intensity": 2, "raman_active": false, "kinetic_energy": "O 94%", "motion": "bends C₂O₄ groups"}, {"frequency_cm-1": 392, "symmetry": "Bu (⊥ b)", "relative_intensity": 0, "raman_active": false, "kinetic_energy": "O 88%", "motion": "shifts H₂O groups"}, {"frequency_cm-1": 395, "symmetry": "Ag", "relative_intensity": null, "raman_active": true, "kinetic_energy": "O 83%", "motion": "shifts H₂O groups"}, {"frequency_cm-1": 424, "symmetry": "Au (∥ b)", "relative_intensity": 0, "raman_active": false, "kinetic_energy": "O 98%", "motion": "bends SO₄ groups"}, {"frequency_cm-1": 432, "symmetry": "Bg", "relative_intensity": null, "raman_active": true, "kinetic_energy": "O 99%", "motion": "bends SO₄ groups"}, {"frequency_cm-1": 449, "symmetry": "Bu (⊥ b)", "relative_intensity": 0, "raman_active": false, "kinetic_energy": "O 96%", "motion": "bends C₂O₄ groups"}, {"frequency_cm-1": 457, "symmetry": "Ag", "relative_intensity": null, "raman_active": true, "kinetic_energy": "O 99%", "motion": "bends SO₄ groups"}, {"frequency_cm-1": 468, "symmetry": "Bu (⊥ b)", "relative_intensity": 0, "raman_active": false, "kinetic_energy": "O 94%"}, {"frequency_cm-1": 491, "symmetry": "Au (∥ b)", "relative_intensity": 4, "raman_active": false, "kinetic_energy": "C 65%, O 32%", "motion": "bends C₂O₄ groups"}, {"frequency_cm-1": 512, "symmetry": "Bu (⊥ b)", "relative_intensity": 7, "raman_active": false, "kinetic_energy": "C 62%, O 36%", "motion": "bends C₂O₄ groups"}, {"frequency_cm-1": 516, "symmetry": "Ag", "relative_intensity": null, "raman_active": true, "kinetic_energy": "O 92%", "motion": "bends C₂O₄ groups"}, {"frequency_cm-1": 572, "symmetry": "Ag", "relative_intensity": null, "raman_active": true, "kinetic_energy": "O 92%", "motion": "bends C₂O₄ groups"}, {"frequency_cm-1": 587, "symmetry": "Au (∥ b)", "relative_intensity": 2, "raman_active": false, "kinetic_energy": "O 72%, S 26%", "motion": "bends SO₄ groups"}, {"frequency_cm-1": 589, "symmetry": "Bg", "relative_intensity": null, "raman_active": true, "kinetic_energy": "O 67%, S 23%", "motion": "bends SO₄ groups"}, {"frequency_cm-1": 589, "symmetry": "Ag", "relative_intensity": null, "raman_active": true, "kinetic_energy": "O 81%, C 17%", "motion": "bends C₂O₄ groups"}, {"frequency_cm-1": 604, "symmetry": "Bu (⊥ b)", "relative_intensity": 8, "raman_active": false, "kinetic_energy": "O 71%, S 22%", "motion": "bends SO₄ groups"}, {"frequency_cm-1": 608, "symmetry": "Ag", "relative_intensity": null, "raman_active": true, "kinetic_energy": "O 76%, S 23%", "motion": "bends SO₄ groups"}, {"frequency_cm-1": 616, "symmetry": "Bg", "relative_intensity": null, "raman_active": true, "kinetic_energy": "H 86%", "motion": "turns H₂O groups"}, {"frequency_cm-1": 618, "symmetry": "Bu (⊥ b)", "relative_intensity": 4, "raman_active": false, "kinetic_energy": "O 43%, H 39%, S 17%", "motion": "bends SO₄ groups"}, {"frequency_cm-1": 625, "symmetry": "Au (∥ b)", "relative_intensity": 4, "raman_active": false, "kinetic_energy": "H 93%", "motion": "turns H₂O groups"}, {"frequency_cm-1": 633, "symmetry": "Ag", "relative_intensity": null, "raman_active": true, "kinetic_energy": "O 50%, H 34%", "motion": "bends SO₄ groups"}, {"frequency_cm-1": 638, "symmetry": "Bg", "relative_intensity": null, "raman_active": true, "kinetic_energy": "O 84%, C 16%", "motion": "bends C₂O₄ groups"}, {"frequency_cm-1": 652, "symmetry": "Ag", "relative_intensity": null, "raman_active": true, "kinetic_energy": "H 55%, O 35%", "motion": "turns H₂O groups"}, {"frequency_cm-1": 653, "symmetry": "Bu (⊥ b)", "relative_intensity": 7, "raman_active": false, "kinetic_energy": "H 46%, O 41%"}, {"frequency_cm-1": 804, "symmetry": "Au (∥ b)", "relative_intensity": 5, "raman_active": false, "kinetic_energy": "O 75%, C 25%", "motion": "bends C₂O₄ groups"}, {"frequency_cm-1": 807, "symmetry": "Bu (⊥ b)", "relative_intensity": 6, "raman_active": false, "kinetic_energy": "O 74%, C 26%", "motion": "bends C₂O₄ groups"}, {"frequency_cm-1": 816, "symmetry": "Bg", "relative_intensity": null, "raman_active": true, "kinetic_energy": "C 87%", "motion": "bends C₂O₄ groups"}, {"frequency_cm-1": 849, "symmetry": "Bg", "relative_intensity": null, "raman_active": true, "kinetic_energy": "C 88%", "motion": "bends C₂O₄ groups"}, {"frequency_cm-1": 930, "symmetry": "Ag", "relative_intensity": null, "raman_active": true, "kinetic_energy": "O 74%, C 26%", "motion": "stretches C–C"}, {"frequency_cm-1": 952, "symmetry": "Ag", "relative_intensity": null, "raman_active": true, "kinetic_energy": "O 77%, C 23%", "motion": "stretches C–C"}, {"frequency_cm-1": 1023, "symmetry": "Bu (⊥ b)", "relative_intensity": 1, "raman_active": false, "kinetic_energy": "O 99%", "motion": "stretches S–O symmetrically"}, {"frequency_cm-1": 1025, "symmetry": "Ag", "relative_intensity": null, "raman_active": true, "kinetic_energy": "O 99%", "motion": "stretches S–O symmetrically"}, {"frequency_cm-1": 1066, "symmetry": "Au (∥ b)", "relative_intensity": 63, "raman_active": false, "kinetic_energy": "O 56%, S 43%", "motion": "stretches S–O antisymmetrically"}, {"frequency_cm-1": 1069, "symmetry": "Bg", "relative_intensity": null, "raman_active": true, "kinetic_energy": "O 56%, S 43%", "motion": "stretches S–O antisymmetrically"}, {"frequency_cm-1": 1099, "symmetry": "Ag", "relative_intensity": null, "raman_active": true, "kinetic_energy": "O 57%, S 43%", "motion": "stretches S–O antisymmetrically"}, {"frequency_cm-1": 1112, "symmetry": "Bu (⊥ b)", "relative_intensity": 51, "raman_active": false, "kinetic_energy": "O 58%, S 41%", "motion": "stretches S–O antisymmetrically"}, {"frequency_cm-1": 1189, "symmetry": "Bu (⊥ b)", "relative_intensity": 49, "raman_active": false, "kinetic_energy": "O 57%, S 42%", "motion": "stretches S–O antisymmetrically"}, {"frequency_cm-1": 1193, "symmetry": "Ag", "relative_intensity": null, "raman_active": true, "kinetic_energy": "O 57%, S 43%", "motion": "stretches S–O antisymmetrically"}, {"frequency_cm-1": 1360, "symmetry": "Au (∥ b)", "relative_intensity": 8, "raman_active": false, "kinetic_energy": "O 55%, C 45%", "motion": "stretches C–O symmetrically"}, {"frequency_cm-1": 1360, "symmetry": "Bu (⊥ b)", "relative_intensity": 8, "raman_active": false, "kinetic_energy": "O 55%, C 45%", "motion": "stretches C–O symmetrically"}, {"frequency_cm-1": 1476, "symmetry": "Ag", "relative_intensity": null, "raman_active": true, "kinetic_energy": "C 66%, O 34%", "motion": "stretches C–O symmetrically"}, {"frequency_cm-1": 1490, "symmetry": "Ag", "relative_intensity": null, "raman_active": true, "kinetic_energy": "C 71%, O 29%", "motion": "stretches C–O symmetrically"}, {"frequency_cm-1": 1629, "symmetry": "Bu (⊥ b)", "relative_intensity": 12, "raman_active": false, "kinetic_energy": "H 60%, C 25%, O 16%", "motion": "bends H₂O groups"}, {"frequency_cm-1": 1631, "symmetry": "Bg", "relative_intensity": null, "raman_active": true, "kinetic_energy": "C 76%, O 24%", "motion": "stretches C–O antisymmetrically"}, {"frequency_cm-1": 1634, "symmetry": "Ag", "relative_intensity": null, "raman_active": true, "kinetic_energy": "C 56%, H 23%, O 21%", "motion": "stretches C–O antisymmetrically"}, {"frequency_cm-1": 1640, "symmetry": "Bu (⊥ b)", "relative_intensity": 100, "raman_active": false, "kinetic_energy": "C 66%, O 29%", "motion": "stretches C–O antisymmetrically"}, {"frequency_cm-1": 1650, "symmetry": "Ag", "relative_intensity": null, "raman_active": true, "kinetic_energy": "H 70%, C 19%", "motion": "bends H₂O groups"}, {"frequency_cm-1": 1673, "symmetry": "Bu (⊥ b)", "relative_intensity": 2, "raman_active": false, "kinetic_energy": "C 48%, H 28%, O 24%", "motion": "stretches C–O antisymmetrically"}, {"frequency_cm-1": 3452, "symmetry": "Bu (⊥ b)", "relative_intensity": 73, "raman_active": false, "kinetic_energy": "H 94%", "motion": "stretches O–H"}, {"frequency_cm-1": 3453, "symmetry": "Ag", "relative_intensity": null, "raman_active": true, "kinetic_energy": "H 94%", "motion": "stretches O–H"}, {"frequency_cm-1": 3732, "symmetry": "Ag", "relative_intensity": null, "raman_active": true, "kinetic_energy": "H 94%", "motion": "stretches O–H"}, {"frequency_cm-1": 3738, "symmetry": "Bu (⊥ b)", "relative_intensity": 41, "raman_active": false, "kinetic_energy": "H 94%", "motion": "stretches O–H"}]}}, "ground_state": {"method": "r²SCAN+rVV10", "program": "our DFT code", "energy_above_hull_meV_per_atom": 54, "magnetic_order_without_4f_moments": "none"}, "notes_on_the_results": {"notes": ["No line or strength counts as a value, since the structure is unstable.", "The Born charges, as means over directions and each element's atoms, are 1.23 for Ag, 4.08 for Tb, 0.61 for H, 1.56 for C, 3.85 for S and −1.50 for O. A line's dipole needn't follow from the mean Born charges, since their principal values run from 0.91 to 1.41 for Ag, from 0.30 to 1.31 for H, from 0.42 to 2.99 for C and from −2.97 to −0.53 for O.", "An imaginary frequency means that in r²SCAN+rVV10 the crystal would distort along that vibration. Moving the atoms along the vibration at 240i cm⁻¹ would lower the space group to C2."]}, "run_times": {"this_property": ["Our DFT code, r²SCAN+rVV10 finite-difference Γ-point phonons with their ground state (32 atoms, 30 k-points): 86 min on 16 vCPUs (Intel Xeon).", "Our DFT code, r²SCAN DFPT permittivity and Born charges with their ground state (32 atoms, 30 k-points): 2.5 min on 16 vCPUs (AMD EPYC).", "Together these used 24 vCPU-hours."]}}